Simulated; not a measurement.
{"formula": "Rb2LiAsO4", "space_group": "Cmc2_1", "property": "band gap under pressure", "method": {"name": "r²SCAN, from cells of slightly less and more volume with the shape and atoms relaxed, at 0 K", "program": "dft", "known_error": "In our tests of r²SCAN on nine mostly stiff crystals without moments, the gap's dE/d ln V was on average 1.0 eV from the measured one and its dE/dP 7 meV per GPa, though a soft crystal's error per GPa can be many times that."}, "notes": ["The remaining notes are on the crystal's structure and ground state.", "The gap in r²SCAN is typically 20 to 30% too narrow, by our tests."], "values": {"gap_slope_with_pressure_meV_per_GPa": 107, "gap_slope_with_log_volume_eV": -4.11, "least_direct_gap_slope_with_log_volume_eV": -4.3, "hydrostatic_bulk_modulus_GPa": 38.5}, "structure": {"cell": {"a": 5.803, "b": 11.713, "c": 7.876}, "sites": [["Rb", "4a", 0, 0.0583, 0], ["Rb", "4a", 0, 0.3962, 0.1483], ["Li", "4a", 0, 0.2039, 0.4192], ["As", "4a", 0, 0.3103, 0.7055], ["O", "4a", 0, 0.1666, 0.6732], ["O", "4a", 0, 0.3665, 0.5062], ["O", "8b", 0.2373, 0.355, 0.8107]], "relaxed_in": "r²SCAN", "starting_structure": "a measured one from the Crystallography Open Database"}, "ground_state": {"method": "r²SCAN", "program": "dft", "energy_above_hull_meV_per_atom": 0, "band_gap_eV": 4.58, "magnetic_order": "none"}, "notes_on_the_results": {"notes": ["With 2% less and more volume (steps of 0.02 in ln V), and the shape and atoms relaxed, the pressure changes by +0.81 and −0.73 GPa, which is a bulk modulus of 38.5 GPa. Each 1% of volume changes a by 0.26%, b by 0.46% and c by 0.28%.", "The r²SCAN gap changes by +83 meV when squeezed and by −82 meV when stretched, so dE/d ln V is −4.11 eV and dE/dP is 106.8 meV per GPa.", "The least direct gap changes by +86 meV when squeezed and by −85 meV when stretched, so its dE/d ln V is −4.30 eV and its dE/dP is 111.5 meV per GPa."]}, "run_times": {"this_property": ["r²SCAN relaxation in a fixed cell, 8 runs (16 atoms, 160 k-points): from 18 s (2 steps) to 35 s (5 steps) on 16 vCPUs (AMD EPYC), summing to 3.3 min.", "r²SCAN single point with band energies, 3 runs (16 atoms, 45 k-points, bands at 39 k-points): 31 to 34 s each on 4 vCPUs (AMD EPYC), summing to 96 s.", "Together these used 59 vCPU-minutes."]}}